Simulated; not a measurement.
{"film": "amorphous In–Zn oxide (In:Zn = 1:1)", "defect": "an oxygen vacancy", "method": "Plane-wave PAW DFT in VASP 6.6.1, with the potentials In_d, Ga_d_GW, Zn, O and H, at 450 eV, in a periodic amorphous cell of about 72 metal atoms, made self-consistent at the one k-point (¼, ¼, ¼). Each run begins with a rough one in PBEsol, which in a charged cell gives a BRMIX warning, as it starts from neutral atoms. Every run is a single point at a structure that r²SCAN relaxed in our DFT code, in a cell that a learned potential had quenched. A defect's structure is a minimum from a search about one site. It needn't be the lowest there, nor its charge the stable one. The cell has one defect for about 100 O, and a uniform background cancels any charge. Its O are matched to the perfect film's by the least movement, which also names any vacant site, and a distance from the defect is from the nearest of that site and its H. The O K edge is the absorption of X-rays by one O's 1s electron, in the dipole approximation, as the mean of three polarisations. The cell is made self-consistent, without spin, with a whole 1s electron or half of one taken from that O and from the cell, in the meta-GGA r²SCAN or LAK. With that density held, the empty levels are found at four special k-points. A line's energy is its level, plus the cost in total energy of the whole hole in the same functional, plus one constant for each method, which puts crystalline ZnO's highest peak at 537.6 eV, the median of seven published spectra, which span 1.1 eV. Lines are Gaussians, 1 eV wide at half height, and there are no vibrations or excitations of a second electron. Everything is for 528 to 548 eV. The edge is where the cross-section first reaches 0.25 Mb, the mean energy is weighted by it, and a peak is a maximum that stands out by 3% of the highest. An initial-state shift is the depth of r²SCAN's 1s level with no hole, less the mean in the perfect cell. For that, the levels of the half of the atoms that lie furthest from the defect are aligned with the perfect cell's. The O is the hydroxyl's, or at a vacancy the one within 4 Å whose level the vacancy changes most, up or down. It's compared with the O at the same site of the perfect film. A film's spectrum would be the mean over all its O. In, Ga and Zn count as bonded to O within 2.65, 2.35 and 2.5 Å, and to H within 2.45, 2.2 and 2.25, and H to O within 1.3.", "film's_making": "The film is modelled by 7 cubic, periodic and stoichiometric cells of 162 atoms, with no surface and no hydrogen of their own. A learned potential cooled each from a melt, at 10 K/ps from 1,900 to 700 K, at no pressure. 5 more of this film's cells were dropped for beginning to crystallise. r²SCAN relaxed the cells to zero pressure, though a cube keeps a shear stress of about 1 GPa, and aged them: it put a vacancy (neutral, and +2) or a proton at each O, or a hydride beside each metal atom, relaxed, undid that and relaxed again, and kept any form that was over 0.04 eV lower with no O–O or metal–metal bond. A wider search can still find lower ones. A sputtered or ALD film isn't made so, and its structure may differ.", "known_errors": "At three sites in r²SCAN with a whole hole, a 3×3×3 mesh in place of the four k-points changed the cross-section by 1% on average, and moved the edge and peaks by at most 0.1 eV, though a faint peak can come or go. No larger cell was tried, and no second code has repeated a spectrum.", "lab_check": "Six measured peaks of crystalline β-Ga₂O₃, In₂O₃ and Mg(OH)₂ were compared with our nearest ones. On the scale that we had fixed beforehand, from the highest peaks of ZnO and MgO, r²SCAN's with a whole hole were 1.0 eV off on average, or 30% of the peaks' spacing, which misses our bar of 15%. That matched different peaks of MgO, so after seeing the spectra we set the scale here on ZnO alone. On it the miss is 0.5 eV (15%) with a whole hole in either functional, which is no fresh test. Half a hole does as well on the oxides, but gives no separate first peak in the hydroxide. The heights weren't checked, and we found no measured spectrum of a film like these or of a defect.", "series": "O K edges: oxygen vacancies in amorphous In–Zn oxide (In:Zn = 1:1)", "cell": {"name": "cell 5, site 97", "atoms_with_no_defect": "In36 Zn36 O90", "side_Å": 12.79, "film's_density_g/cm³": 6.32}, "charge": "0", "metals_about_the_vacant_site_in_the_perfect_film": "In2Zn2", "atoms_within_4_Å_of_the_defect_or_described_below,_by_their_numbers_in_this_cell,_xyz_in_Å": "the vacant site: 0.00 0.00 0.00; In 18: 0.77 -1.30 0.70; In 11: -0.51 1.44 1.36; Zn 47: -1.18 0.22 -1.71; Zn 44: 1.40 1.58 -1.43; O 127: -1.79 1.95 -0.33; O 130: 1.27 2.35 0.33; O 148: 2.30 -0.09 -1.72; O 122: 2.63 -0.38 1.26; O 134: -2.24 0.27 1.92; O 121: -2.24 -2.00 -0.05; O 81: 1.05 -2.70 -0.89; O 133: -0.20 1.70 -2.61; O 88: -0.58 -1.37 -2.74; O 84: 0.87 1.25 3.10; O 160: 0.01 -2.99 1.92; In 23: -2.07 -1.98 2.17; In 0: 2.66 1.67 1.87; In 19: -3.70 -0.26 -0.02; In 21: -1.06 -3.20 -1.56; O 140: -3.11 -0.01 -2.12; In 28: 1.59 -1.92 -2.87", "about_this_form": ["In r²SCAN this form's highest filled level lies 0.3 to 0.7 eV under the conduction edge. "], "O": "atom 127", "is": "the most changed O within 4 Å", "neighbours_(and_how_many_O_each_metal_has)": "Zn at 2.02 Å (5 O), In at 2.17 Å (5 O), In at 2.18 Å (5 O), Zn at 2.29 Å (4 O)", "from_the_defect_Å": 2.66, "in_the_perfect_film": "Zn at 1.92 Å (4 O), In at 2.10 Å (5 O), In at 2.11 Å (6 O)", "moved_from_there_Å": 0.34, "initial-state_shift_in_r²SCAN_eV": 0.21, "of_which_the_change_from_the_perfect_film_eV": 0.57, "absorption_in_the_perfect_film": {"cross-section_in_Mb_at_every_0.5_eV_from_528_eV": {"r²SCAN, whole hole": "0.00 0.00 0.00 0.00 0.01 0.06 0.18 0.32 0.50 0.70 0.76 0.68 0.63 0.64 0.63 0.61 0.64 0.71 0.78 0.85 0.84 0.76 0.71 0.68 0.67 0.68 0.61 0.49 0.38 0.32 0.30 0.28 0.27 0.29 0.29 0.27 0.27 0.28 0.30 0.31 0.32", "r²SCAN, half a hole": "0.00 0.00 0.00 0.02 0.06 0.15 0.25 0.38 0.56 0.72 0.76 0.69 0.66 0.66 0.66 0.65 0.70 0.79 0.92 1.01 0.94 0.86 0.83 0.84 0.93 0.97 0.84 0.62 0.47 0.41 0.37 0.34 0.35 0.35 0.32 0.31 0.31 0.33 0.34 0.35 0.35", "LAK, whole hole": "0.00 0.00 0.00 0.00 0.02 0.07 0.18 0.32 0.51 0.69 0.74 0.67 0.62 0.62 0.61 0.58 0.62 0.69 0.75 0.82 0.82 0.74 0.68 0.64 0.64 0.66 0.60 0.50 0.39 0.33 0.30 0.27 0.26 0.28 0.28 0.27 0.26 0.27 0.29 0.31 0.32"}, "peaks_in_eV_(and_Mb)": {"r²SCAN, whole hole": "532.9 (0.76), 537.7 (0.86), 544.8 (0.30)", "r²SCAN, half a hole": "532.8 (0.77), 537.5 (1.01), 540.4 (0.98)", "LAK, whole hole": "532.9 (0.74), 537.7 (0.84)"}, "edge_eV": {"r²SCAN, whole hole": 531.26, "r²SCAN, half a hole": 531.01, "LAK, whole hole": 531.26}, "mean_energy_eV": {"r²SCAN, whole hole": 538.27, "r²SCAN, half a hole": 538.42, "LAK, whole hole": 538.26}}, "absorption_with_the_defect": {"cross-section_in_Mb_at_every_0.5_eV_from_528_eV": {"r²SCAN, whole hole": "0.00 0.00 0.00 0.00 0.02 0.07 0.18 0.40 0.76 0.99 0.86 0.68 0.65 0.66 0.61 0.56 0.54 0.63 0.76 0.78 0.75 0.69 0.64 0.61 0.58 0.55 0.54 0.51 0.45 0.40 0.39 0.39 0.35 0.32 0.30 0.27 0.27 0.27 0.26 0.28 0.31", "r²SCAN, half a hole": "0.00 0.00 0.00 0.02 0.07 0.16 0.30 0.56 0.88 0.99 0.85 0.74 0.76 0.75 0.70 0.63 0.64 0.79 0.91 0.94 0.87 0.77 0.74 0.72 0.73 0.78 0.75 0.64 0.52 0.47 0.48 0.44 0.41 0.38 0.33 0.32 0.31 0.30 0.31 0.33 0.35", "LAK, whole hole": "0.00 0.00 0.00 0.00 0.03 0.09 0.20 0.43 0.77 0.96 0.81 0.66 0.65 0.64 0.59 0.53 0.51 0.60 0.73 0.75 0.72 0.66 0.61 0.58 0.55 0.52 0.51 0.50 0.45 0.40 0.39 0.39 0.35 0.31 0.29 0.27 0.26 0.26 0.26 0.28 0.30"}, "peaks_in_eV_(and_Mb)": {"r²SCAN, whole hole": "532.5 (0.99), 537.3 (0.79)", "r²SCAN, half a hole": "532.4 (1.00), 537.4 (0.94), 540.6 (0.79)", "LAK, whole hole": "532.5 (0.96), 537.3 (0.75)"}, "edge_eV": {"r²SCAN, whole hole": 531.2, "r²SCAN, half a hole": 530.85, "LAK, whole hole": 531.15}, "mean_energy_eV": {"r²SCAN, whole hole": 538.09, "r²SCAN, half a hole": 538.11, "LAK, whole hole": 538.08}}, "change_from_the_perfect_film_eV": {"edge": {"r²SCAN, whole hole": -0.06, "r²SCAN, half a hole": -0.16, "LAK, whole hole": -0.12}, "mean energy": {"r²SCAN, whole hole": -0.18, "r²SCAN, half a hole": -0.31, "LAK, whole hole": -0.18}}, "run_times": ["r²SCAN ground state, with core levels and field gradients, in VASP, 2 runs (161 to 162 atoms): 748 to 1,143 s each on 16 vCPUs (AMD EPYC).", "r²SCAN single point with a core hole, and its absorption at that density, in VASP, 2 runs (161 to 162 atoms): 1,171 to 2,267 s each on 16 vCPUs (AMD EPYC, Intel Xeon).", "r²SCAN single point with half a core hole, and its absorption at that density, in VASP, 2 runs (161 to 162 atoms): 1,412 to 1,954 s each on 16 vCPUs (AMD EPYC, Intel Xeon).", "LAK single point with a core hole, and its absorption at that density, in VASP, 2 runs (161 to 162 atoms): 2,102 to 4,023 s each on 16 vCPUs (AMD EPYC).", "LAK ground state, with core levels and field gradients, in VASP, 2 runs (161 to 162 atoms): 557 to 929 s each on 16 vCPUs (AMD EPYC)."]}